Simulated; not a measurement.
{"formula": "TaC", "space_group": "Fm-3m", "property": "Bader charges", "method": {"name": "r²SCAN, with Bader's analysis of the density", "program": "our DFT code", "known_error": "In our tests on over 100 crystals, our DFT code's and VASP's mean charges of an element differed by 0.01 e in the median, and by about 0.3 e at most, in perchlorates, where our DFT code's match a calculation with all the electrons."}, "notes": ["A Bader charge is not an oxidation state: in a salt it's usually smaller, and in an alloy it also counts how the atoms share the space.", "Our own script averages the atoms' charges, and gives any maximum of the density on a bond between two like atoms of a non-metal or metalloid to those atoms.", "Electrons between the atoms, as in an electride, count as an atom's unless the density has a maximum there.", "The values leave out spin–orbit coupling."], "values": {"mean_charges_e": {"Ta": 2.01, "C": -2.01}, "mean_basin_volumes_Å3": {"Ta": 10.7, "C": 11.5}}, "structure": {"cell": {"a": 4.462}, "sites": [["Ta", "4a", 0, 0, 0], ["C", "4b", 0.5, 0.5, 0.5]], "relaxed_in": "r²SCAN", "starting_structure": "a measured one from the Crystallography Open Database"}, "ground_state": {"method": "r²SCAN", "program": "our DFT code", "energy_above_hull_meV_per_atom": 0, "magnetic_order": "none"}, "run_times": {"this_property": ["Our DFT code, r²SCAN single point with Bader charges (2 atoms, 21×21×21 k-mesh): 4 s on 4 vCPUs (AMD EPYC)."]}}